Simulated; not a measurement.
{"formula": "RbK2IBr4", "space_group": "C2/c", "property": "Bader charges", "method": {"name": "r²SCAN+rVV10, with Bader's analysis of the density", "program": "our DFT code", "known_error": "In our tests on over 100 crystals, our DFT code's and VASP's mean charges of an element differed by 0.01 e in the median, and by about 0.3 e at most, in perchlorates, where our DFT code's match a calculation with all the electrons."}, "notes": ["Sites are numbered by element in the order of the structure's list, and are given only where an element's atoms differ by 0.05 e or more.", "A Bader charge is not an oxidation state: in a salt it's usually smaller, and in an alloy it also counts how the atoms share the space.", "Our own script averages the atoms' charges, and gives any maximum of the density on a bond between two like atoms of a non-metal or metalloid to those atoms.", "The values leave out spin–orbit coupling.", "The remaining notes are on the crystal's structure and ground state.", "The gap of a halide in r²SCAN+rVV10 is typically 25 to 35% too narrow, by our tests."], "values": {"mean_charges_e": {"Rb": 0.85, "K": 0.85, "I": 0.2, "Br": -0.69}, "charges_of_unlike_sites_e": {"Br1": -0.54, "Br2": -0.84}, "mean_basin_volumes_Å3": {"Rb": 30.9, "K": 23.0, "I": 46.0, "Br": 46.4}}, "structure": {"cell": {"a": 12.606, "b": 14.369, "c": 9.196, "beta": 130.44}, "sites": [["Rb", "4a", 0, 0, 0], ["K", "4b", 0, 0.5, 0], ["K", "4c", 0.25, 0.25, 0], ["I", "4d", 0.25, 0.25, 0.5], ["Br", "8f", 0.0569, 0.2564, 0.5473], ["Br", "8f", 0.2414, 0.4658, -0.0059]], "relaxed_in": "r²SCAN+rVV10", "starting_structure": "a calculated one from the Alexandria database"}, "ground_state": {"method": "r²SCAN+rVV10", "program": "our DFT code", "energy_above_hull_meV_per_atom": 100, "magnetic_order": "none"}, "notes_on_the_results": {"notes": ["The basins leave out 3% of the cell, where the density is under 0.001 electrons per bohr³."]}, "run_times": {"this_property": ["Our DFT code, r²SCAN+rVV10 single point with Bader charges (16 atoms, 60 k-points): 34 s on 16 vCPUs (Intel Xeon)."]}}